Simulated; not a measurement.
{"reaction": "Al(OMe)3 + H2O → Al(OH)(OMe)2 + MeOH", "what": "Exchange of OMe in trimethoxoaluminium with H2O, in the gas", "ligands": {"OMe": "methoxo", "OH": "hydroxo"}, "about": "Each species is calculated as one uncharged molecule in vacuum, in its lowest form found, whatever its form in a real solid, liquid or vapour. Molecules are chosen to fill series, and some have never been made.", "series": ["Exchange of OMe in M(OMe)3 with H2O, in the gas", "Exchange of X in AlX3 with H2O, in the gas", "Exchange of OMe in Al(OMe)3 with a co-reactant, in the gas"], "method": {"program": "The DFT code, in Gaussian basis sets, with all electrons and scalar relativity (X2C).", "structures": "Shapes, conformers and spins were searched with the learned potential OrbMol-v2. The lowest few of each spin were then relaxed in PBE0-D3(BJ), which also gave the harmonic vibrations. That used x2c-TZVPPall on C and H, and the energies' basis on other atoms.", "energies": "Single points on those structures, each with a search for lower electronic states, in x2c-TZVPPall (quadruple zeta from K on) with added diffuse functions, and with no counterpoise correction. Open shells are unrestricted, and so is a singlet where that lowers it. Each species has the spin that is lowest in ωB97M-V, which is the main method. ωB97M(2) is a double hybrid.", "CCSD(T)": "On restricted Hartree–Fock orbitals, in x2c-TZVPPall, plus MP2's change on going to x2c-QZVPPall with added diffuse functions. Hf to Hg instead have cc-pwCVTZ-PP and cc-pwCVQZ-PP, with core potentials. The valence is correlated, with any shells just under it, and the rest is frozen. It isn't extrapolated to a complete basis.", "thermal_terms": "An ideal gas at 1 bar, of rigid rotors with PBE0-D3(BJ)'s unscaled harmonic vibrations. The entropy of modes under about 100 cm⁻¹ is damped by Grimme's formula. Only one conformer counts, so entropies and free energies of floppy molecules are rough. All the methods share these terms, and the spin–orbit shift.", "charges_and_bond_orders": "Intrinsic charges and spin populations come from the DFT code's own form of intrinsic atomic orbitals, and bond orders are Wiberg–Mayer indices in similar orbitals.", "spin_orbit_coupling": "Only degenerate radicals' first-order lowering is counted, from their PBE0 orbitals, or for a free atom from the DFT code's built-in PBE atom."}, "check_against_measurements": "This reaction counts as unchecked, as the check had too few cases like it. On 30 measured exchange enthalpies (nearly all the mean, per ligand, of replacing all of a centre's halides, methyls or hydrides with HF or water), ωB97M-V is off by a mean of 5 kJ/mol (11%), and passes the marks that were set beforehand.", "check_of_the_search": "Of 139 random reactions that were searched again, with 2.5 times the effort and other random starts, 0 of 263 species and 2 of 32 saddles came out over 4 kJ/mol lower. The largest fall in a barrier was 41 kJ/mol (13%). The reaction enthalpies moved by a mean of 0.1 kJ/mol (0.04%). That leaves out 1 whose repeat hadn't ended.", "products_less_reactants": {"enthalpy_at_298_K_kJ_per_mol": {"ωB97M-V": -2.6, "PBE0-D3(BJ)": -2.3, "r²SCAN-D4": -2.8, "ωB97M(2)": -2.6, "CCSD(T)": -1.8}, "agreement": "The 5 values leave its sign open, as at least one is within 4 kJ/mol of zero. They span 1 kJ/mol.", "its_parts_kJ_per_mol": {"ωB97M-V electronic energy": -3.1, "spin–orbit shift": 0.0, "PBE0-D3(BJ) zero-point energy": 3.9, "heating to 298 K": -3.4}, "PBE0-D3(BJ)_entropy_at_298_K_J_per_mol_K": 20, "ωB97M-V_Gibbs_energy_at_1_bar_kJ_per_mol": {"298 K": -8, "500 K": -14, "700 K": -20}, "D3(BJ)_dispersion's_part_of_PBE0's_value_kJ_per_mol": 2.2}, "barrier": {"path": "One step, in the reactant's spin, in which one molecule of the co-reactant binds to the centre, and passes a hydrogen to the leaving ligand's donor atom. No other mechanism was searched, and one may be faster. Any complex of the two reactants isn't calculated here. Where a Lewis acid meets a base such as NH3 or H2O, the barrier from their complex can be higher by 100 kJ/mol or more.", "search": "It's the lowest found in 32 tries with the learned potential OrbMol-v2, refined in PBE0-D3(BJ). Only the potential's own saddle, which lies close by, was followed downhill to both sides.", "check_against_measurements": "This kind of step is unchecked, as the check had no such case. A check on 9 measured activation energies (of β-hydride elimination from alkyls of B, Al and Ga, and of the decay of SiH4, Si2H6 and GeH4) missed its marks, as only 5 gave a saddle in PBE0. With ωB97M-V added for such saddles, 9 of the same cases give one, and ωB97M-V is off by a mean of 10 kJ/mol (6.3%), and most on Si2H6, whose saddle lies under its products. Its changes between like molecules are 83% off, and too few are clear for a verdict.", "notes": ["The saddle lies below the separate reactants, which first bind to each other.", "In enthalpy the saddle lies below the separate products, so parting those takes more than this barrier."], "from_the_separate_reactants_to_the_saddle_without_tunnelling": {"enthalpy_at_298_K_kJ_per_mol": {"ωB97M-V": -58.3, "PBE0-D3(BJ)": -65.6, "r²SCAN-D4": -71.4, "ωB97M(2)": -55.2, "CCSD(T)": -56.0}, "agreement": "The 5 values agree on its sign. They span 16 kJ/mol, or 28% of ωB97M-V's.", "its_parts_kJ_per_mol": {"ωB97M-V electronic energy": -53.0, "spin–orbit shift": 0.0, "PBE0-D3(BJ) zero-point energy": 0.2, "heating to 298 K": -5.6}, "PBE0-D3(BJ)_entropy_at_298_K_J_per_mol_K": -143, "ωB97M-V_Gibbs_energy_at_1_bar_kJ_per_mol": {"298 K": -16, "500 K": 14, "700 K": 44}, "D3(BJ)_dispersion's_part_of_PBE0's_value_kJ_per_mol": -7.4}, "saddle_in_PBE0-D3(BJ)": {"imaginary_wavenumber_cm⁻¹": 1006, "breaking": [{"bond": "O–H", "length_Å": 1.203, "order": 0.42}, {"bond": "Al–O", "length_Å": 1.835, "order": 0.46}], "forming": [{"bond": "O–H", "length_Å": 1.242, "order": 0.38}, {"bond": "Al–O", "length_Å": 1.864, "order": 0.44}], "moving_hydrogen's_intrinsic_charge_e": 0.39, "centre's_intrinsic_charge_e": 1.47, "atoms_Å": "Al 0.000 0.000 0.000; C 1.123 -0.565 -2.546; O 0.537 0.249 -1.579; H 0.400 -1.267 -2.975; H 1.511 0.054 -3.361; H 1.960 -1.150 -2.144; C -0.800 2.666 0.499; O -0.640 1.322 0.843; H -0.461 2.880 -0.521; H -0.235 3.306 1.184; H -1.855 2.954 0.569; C 1.658 -0.722 2.309; O 1.044 -1.051 1.082; H 2.588 -0.183 2.117; H 1.897 -1.636 2.855; H 1.012 -0.091 2.925; O -1.031 -1.522 0.307; H -0.054 -1.627 1.001; H -1.857 -1.432 0.782"}}, "rates": {"method": "Transition-state theory for this one path, with no tunnelling or recrossing, for a free precursor molecule in 100 Pa of the co-reactant. It's capped where the step or its reverse would outrun the collisions of hard spheres 5 Å across. Where the two bind by over about 90 kJ/mol, most of the precursor can be held as their complex, and reacts more slowly than this. It's the forward rate alone, in the high-pressure limit, so a small molecule at a reactor's pressure can be far slower, and a surface far faster. The rates aren't checked against measurements, and an error of 10 kJ/mol changes one 8-fold at 300 °C. The methods share their entropies, whose error can be tenfold too, and isn't in the spread.", "200 °C": "In every method it's at the cap that the reactants' meeting sets, 10^7.0 per s, so the energies don't limit it.", "300 °C": "In every method it's at the cap that the reactants' meeting sets, 10^6.9 per s, so the energies don't limit it.", "400 °C": {"log10_of_the_rate_per_s": {"ωB97M-V": 6.9, "PBE0-D3(BJ)": 6.9, "r²SCAN-D4": 6.9, "ωB97M(2)": 6.8, "CCSD(T)": 6.9}, "spread_across_methods_in_powers_of_ten": 0.1, "at the cap that the reactants' meeting sets": ["ωB97M-V", "PBE0-D3(BJ)", "r²SCAN-D4"]}}, "species": [{"species": "Al(OMe)3", "name": "trimethoxoaluminium", "formula": "C3H9AlO3", "spin": "singlet", "starts_relaxed": {"by the learned potential": 32, "by DFT, until clearly higher": 1}, "in_PBE0-D3(BJ)": {"bonds_to_the_centre": [{"ligand": "OMe", "count": 3, "distances_Å": {"Al–O": 1.678}, "bond_order": 0.78, "relaxed_force_constant_N_per_m": 415, "ligand's_intrinsic_charge_e": -0.5}], "angles_degrees": {"O–Al–O": [120]}, "centre's_charge_e": {"intrinsic": 1.5, "Bader": 2.52}, "dipole_moment_D": 0.0, "highest_filled_level_eV": -7.93, "orbital_gap_eV": 7.35, "zero_point_energy_kJ_per_mol": 332.8, "entropy_at_298_K_J_per_mol_K": 425, "strongest_harmonic_infrared_bands_[cm⁻¹,km/mol]": [[807, 199], [1178, 355], [1231, 687], [3010, 262], [3079, 233]], "atoms_Å": "Al 0.000 0.000 0.000; C 0.391 -1.110 -2.571; O -0.105 -0.164 -1.667; H -0.436 -1.577 -3.115; H 1.042 -0.623 -3.303; H 0.964 -1.902 -2.077; C -1.494 2.382 0.299; O -0.738 1.299 0.763; H -1.625 2.366 -0.788; H -1.005 3.323 0.569; H -2.485 2.373 0.762; C 1.104 -1.271 2.272; O 0.843 -1.135 0.904; H 2.183 -1.274 2.448; H 0.701 -2.220 2.637; H 0.663 -0.462 2.865"}}, {"species": "H2O", "name": "water", "formula": "H2O", "smiles": "O", "spin": "singlet"}, {"species": "Al(OH)(OMe)2", "name": "hydroxodimethoxoaluminium", "formula": "C2H7AlO3", "spin": "singlet", "starts_relaxed": {"by the learned potential": 32, "by DFT, until clearly higher": 1}, "in_PBE0-D3(BJ)": {"bonds_to_the_centre": [{"ligand": "OH", "count": 1, "distances_Å": {"Al–O": 1.689}, "bond_order": 0.8, "relaxed_force_constant_N_per_m": 412, "ligand's_intrinsic_charge_e": -0.51}, {"ligand": "OMe", "count": 2, "distances_Å": {"Al–O": 1.678}, "bond_order": 0.78, "relaxed_force_constant_N_per_m": 418, "ligand's_intrinsic_charge_e": -0.5}], "angles_degrees": {"O–Al–O": [119, 120, 121]}, "centre's_charge_e": {"intrinsic": 1.51, "Bader": 2.52}, "dipole_moment_D": 0.29, "highest_filled_level_eV": -7.95, "orbital_gap_eV": 7.23, "zero_point_energy_kJ_per_mol": 258.2, "entropy_at_298_K_J_per_mol_K": 395, "strongest_harmonic_infrared_bands_[cm⁻¹,km/mol]": [[642, 171], [1178, 232], [1230, 452], [3011, 167], [3080, 154]], "atoms_Å": "Al 0.000 0.000 0.000; O 1.441 0.262 -0.841; H 2.300 0.192 -0.433; C -1.001 -0.669 2.554; O 0.015 -0.402 1.629; H -0.871 -1.671 2.974; H -2.000 -0.613 2.108; H -0.955 0.050 3.378; C -1.815 0.460 -2.124; O -1.464 0.146 -0.806; H -2.445 1.354 -2.140; H -0.942 0.646 -2.758; H -2.387 -0.363 -2.564"}}, {"species": "MeOH", "name": "methanol", "formula": "CH4O", "smiles": "CO", "spin": "singlet"}], "run_times": ["search over shapes, conformers and spins, with the learned potential OrbMol-v2, 4 runs (3 to 16 atoms): 13 to 85 s each on 4 vCPUs (AMD EPYC).", "PBE0-D3(BJ) relaxations and vibrations, in the DFT code (16 atoms): 43 s on 8 vCPUs (AMD EPYC).", "single points in four functionals, with PBE0's charges and bond orders, in the DFT code, 2 runs (16 to 19 atoms): 41 to 57 s each on 8 vCPUs (AMD EPYC).", "PBE0-D3(BJ) relaxations and vibrations, in the DFT code, 3 runs (3 to 13 atoms): 7 to 54 s each on 4 vCPUs (AMD EPYC).", "single points in four functionals, with PBE0's charges and bond orders, in the DFT code, 3 runs (3 to 13 atoms): 13 to 70 s each on 4 vCPUs (AMD EPYC).", "CCSD(T) in a triple-zeta basis, and MP2 in a quadruple-zeta one, in the DFT code, 3 runs (13 to 19 atoms): 27 to 191 s each on 16 vCPUs (AMD EPYC).", "CCSD(T) in a triple-zeta basis, and MP2 in a quadruple-zeta one, in the DFT code, 2 runs (3 to 6 atoms): 3 to 5 s each on 4 vCPUs (AMD EPYC).", "search for the saddle point, with the learned potential OrbMol-v2 (19 atoms): 348 s on 4 vCPUs (AMD EPYC).", "PBE0-D3(BJ) saddle search and vibrations, in the DFT code (19 atoms): 57 s on 8 vCPUs (AMD EPYC)."]}